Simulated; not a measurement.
{"formula": "BaSr3Zr4O12", "space_group": "Pm", "property": "lattice thermal conductivity", "of": {"temperature_K": 600}, "method": {"name": "the phonons' Boltzmann equation with three-phonon, four-phonon and isotope scattering, and wave-like tunnelling between branches, on forces from r²SCAN", "program": "The DFT code, phono3py 4.13 and FourPhonon 1.3, with our own scripts for the force constants", "known_error": "In our tests near 300 K, some in PBEsol, crystals that were too anharmonic for this method or had imaginary modes came out at 0.3 to 4 times the measured value."}, "notes": ["Ba and Sr are ordered here on sites with like surroundings, over which a real sample may mix them at random. The conductivity is the ordered model's. Scattering by disorder is left out, so the disordered alloy's may be several times lower, above all where it mixes unlike masses.", "An element's sites are numbered in the order in which the structure lists them.", "Wavevectors q are in the reciprocal axes of the conventional cell.", "The remaining notes are on the crystal's structure and ground state.", "The gap in r²SCAN is typically 20 to 30% too narrow, by our tests."], "caution": "Some of these results are doubtful; see the notes after them.", "values": {"conductivity_W_per_m_K": null}, "structure": {"cell": {"a": 5.845, "b": 8.259, "c": 5.862, "beta": 90.18}, "sites": [["Ba", "1a", 0.0002, 0, 0.0014], ["Sr", "1a", 0.4896, 0, 0.4873], ["Sr", "1b", 0.4981, 0.5, 0.5337], ["Sr", "1b", 0.9905, 0.5, 0.0411], ["Zr", "2c", 0.4952, 0.2531, 0.0117], ["Zr", "2c", 0.9963, 0.2524, 0.5154], ["O", "1a", 0.5437, 0, 0.0366], ["O", "1a", 0.9279, 0, 0.5099], ["O", "1b", 0.064, 0.5, 0.5087], ["O", "1b", 0.4231, 0.5, 0.9853], ["O", "2c", 0.2226, 0.2294, 0.2386], ["O", "2c", 0.2803, 0.2126, 0.7285], ["O", "2c", 0.7212, 0.2909, 0.2878], ["O", "2c", 0.7764, 0.2862, 0.7926]], "relaxed_in": "r²SCAN", "starting_structure": "a calculated one from the Materials Project"}, "ground_state": {"method": "r²SCAN", "program": "dft", "energy_above_hull_meV_per_atom": 9, "magnetic_order": "none"}, "notes_on_the_results": {"notes": ["The conductivity isn't settled, since at 600 K the calculated widths of its phonons are on average 8.7% of their frequencies, and we trust this perturbation theory only up to 8%. The fitted force constants give no imaginary phonon.", "The solution itself came to 1.73 W/(m K), as a mean over directions. That and the figures below may be far off, and count as no values. In our tests, crystals that were too anharmonic mostly came out at 0.4 to 0.9 times their measured conductivities, but CuI at 4 times. The force constants were fitted to the forces in 142 randomly displaced supercells, with Born charges found by perturbation theory with r²SCAN.", "By direction, the solution came to 1.78 W/(m K) along a, 1.67 along b and 1.75 along c.", "The heat capacity is 2.77 MJ/(m³ K). In displacements as large as classical thermal motion's, the cubic forces are 19% of the harmonic ones. The strongest bonds set that figure, which says little of a loosely held atom. Over all the modes, most of which carry little heat, the phonons' widths are on average 8.7% of their frequencies. Four-phonon collisions make 22% of the scattering of those that carry the heat.", "Half of the heat is carried by phonons below 69 cm⁻¹, and nine tenths below 342, in a spectrum that reaches 789. Half is carried by free paths of over 3.8 nm, in modes that hold 0.73% of the heat capacity. Half is carried by phonons that are faster than 2.9 km/s, and half by those that live longer than 1.5 ps. These medians follow whichever modes still carry the heat, so more scattering can raise them.", "By frequency, in steps of 50 cm⁻¹ from zero, the shares of the heat are 37, 22, 6, 10, 6, 5, 5, 3 and 2%, with 4% above 450. By branch, counted from the lowest at each wavevector, the first 6 carry 19, 23, 15, 1, 0 and 0%, and the other 54 together 42%.", "These are the 8 modes with the largest shares of the heat on this mesh of 405 wavevectors, each with its number of equivalent wavevectors, its frequency, speed and lifetime, and their joint share: branch 1 at q = (1/9, 0, 0), ×2, 25 cm⁻¹, 3.8 km/s, 20 ps, 3.8%; branch 3 at q = (0, 0, 1/9), ×2, 43 cm⁻¹, 6.5 km/s, 6.7 ps, 3.8%; branch 2 at q = (0, 0, 1/9), ×2, 24 cm⁻¹, 3.8 km/s, 16 ps, 3.1%; branch 1 at q = (0, 1/5, 0), ×2, 30 cm⁻¹, 3.5 km/s, 12 ps, 2.7%; branch 3 at q = (1/9, 0, 0), ×2, 43 cm⁻¹, 6.5 km/s, 4.6 ps, 2.6%; branch 2 at q = (0, 1/5, 0), ×2, 31 cm⁻¹, 3.5 km/s, 10 ps, 2.4%; branch 3 at q = (0, 1/5, 1/9), ×4, 69 cm⁻¹, 5.8 km/s, 2.4 ps, 2.3%; branch 3 at q = (1/9, 1/5, 0), ×4, 69 cm⁻¹, 6.0 km/s, 1.8 ps, 1.8%. The modes nearest Γ also stand for the longer waves that the mesh misses, so their shares, and those of the lowest frequencies, depend on the mesh. The four-phonon rates are sampled at random, so the lifetime and share of a mode that is scattered mostly that way can be far off.", "It would be 16% higher without four-phonon scattering, the same with one isotope of each element, and the same by relaxation times, which treat every collision as resisting the flow. Tunnelling between modes gives 49% of it, or 0.86 W/(m K), which is left out of the shares of the heat above. Our own correction for the longest sound waves, which phono3py's mesh samples poorly, gives 8% of the conductivity. In grains of 100 nm, whose walls scatter every phonon, it is 1.62 W/(m K), or 94% as much. That includes 0.86 W/(m K) of tunnelling, which was calculated again with the walls' scattering added to the modes' widths. Of the heat in those grains, tunnelling aside, half is carried below 78 cm⁻¹ and nine tenths below 355, and the lowest three branches carry 51%. With tunnelling, the conductivity within such a grain is 1.66 W/(m K) along a, 1.57 along b and 1.63 along c. Tunnelling isn't calculated again for the mean values without four-phonon scattering and with one isotope of each element, but is held at 0.86 W/(m K).", "By the fitted force constants, the lowest optical mode at Γ is 79 cm⁻¹, moving the atoms mostly along c, with 54% of its kinetic energy on Sr (35% on Sr3 and 13% on Sr1) and 35% on O; and the lowest mode of the waves that double the cell, at q = (0, 1/2, 0), is 62 cm⁻¹, moving the atoms mostly along c, with 59% of its kinetic energy on Sr (35% on Sr3 and 23% on Sr2), 24% on Zr (12% on Zr1 and 12% on Zr2) and 17% on O. A mode can be low because its atoms are heavy, so these shares needn't show which atom is held most loosely.", "At 600 K its phonons are strongly damped. Heat then also shifts their frequencies, which is left out, and can change the value by a third or more.", "A separate calculation of its harmonic spectrum, by frozen waves, found no imaginary mode at its own wavevectors."]}, "run_times": {"this_property": ["Drawing of randomly displaced supercells: 3 s on 4 vCPUs (AMD EPYC).", "r²SCAN single point, 124 runs: from 6 s (60 atoms, 6 k-points) to 30 s (100 atoms, 9 k-points) on 16 vCPUs (AMD EPYC), summing to 26 min.", "r²SCAN single point, 22 runs: from 17 s to 26 s (both of those: 60 atoms, 4 k-points) on 4 vCPUs (AMD EPYC), summing to 8.2 min.", "r²SCAN DFPT permittivity and Born charges with their ground state (20 atoms, 36 k-points, further k-points of its own for the field's response): 24 s on 16 vCPUs (AMD EPYC).", "phono3py and FourPhonon, phonon Boltzmann transport with three-phonon scattering and randomly sampled four-phonon processes, after a fit of force constants to given forces (20 atoms, 405 three-phonon q-points): 21 min on 16 vCPUs (AMD EPYC).", "Together these used 13 vCPU-hours."]}}